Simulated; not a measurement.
{"material": "amorphous SiO₂/largely crystalline HfO₂ with an oxide layer of 75% Ho and 25% Nb", "family": "dipole layers between amorphous silica and largely crystalline hafnia", "design": {"dopant": "Nb", "codopant": "Ho", "share": 75}, "added_cations_1e14_per_cm2": {"Ho": 5.44, "Nb": 1.81}, "method": "Learned potentials made this structure. NEP89 quenched the two films, and PET-MAD relaxed them, and then, with every mass set to 25 u, melted the middle of the stack at 5000 K, held it at 3200 K for 4.5 ps, cooled it to 1400 K in 9 ps and then to 100 K, and relaxed it. r²SCAN in our DFT code at 500 eV (PAW, Γ point, dipole correction) then relaxed it for up to 12 steps, towards 0.12 eV/Å. Atoms tagged 0 stayed where the potentials put them, and those tagged 2 moved as one body. The undoped stacks' and crystalline oxides' values were calculated beforehand in our DFT code, with the same PAW files. A threshold shift is the vacuum step of a blank, which is the same stack with a layer of HfO₂, less this stack's. The learned potential is poor for open 4f shells, so it melted Y in place of Ho, and only the DFT relaxation tells the two apart. There Ho is trivalent, with its 4f electrons held in the core, so their levels are left out of the gap.", "check_against_measurements": "This method missed its check: for six elements, differences between mean shifts were 0.32 V off, where 0.25 was allowed and predicting no change gives 0.44. That supports a large change's direction, and not its size. The other quantities are unchecked. No measured shift was compared for Ho. No measured shift was compared for Nb.", "limits": "There is no silicon channel, gate metal or fixed charge, and the layer was put at the interface by hand. The potentials have no explicit long-range electrostatics. PET-MAD's energies favour large dipoles more than r²SCAN's do, so it probably exaggerates differences between layers. The slab's free faces can set its gap. The melt's height is fixed by an assumed volume for each oxide, which the added thickness mostly repeats.", "note": "This is one small glass. Its step scatters from glass to glass by 0.6 to 1.2 V, depending on the layer, so only the mean of many is a prediction. A state's shares are as our DFT code divides it among the atoms, and another division would give other shares.", "caution": "Some of these results are doubtful; see the notes after them.", "zero_of_the_shifts": "The blank only adds HfO₂ to HfO₂, which should shift nothing, yet its vacuum step lies 0.26 ± 0.05 V from that of the stack with no layer, for an unknown cause. So the zero of these shifts is unsure by about that much, and those from the blank were mostly more negative than the measured ones.", "threshold_shift_of_all_cells_V": {"mean": -0.393, "standard_error": 0.077, "cells": 127, "mean_from_the_stack_with_no_layer": -0.137}, "r2SCAN": {"vacuum_step_hafnia_less_silica_eV": -0.616, "slab_gap_eV": 3.866, "highest_filled_state_shares": {"O": 0.94, "Si": 0.0, "Hf": 0.05, "Nb": 0.0, "Ho": 0.0}, "lowest_empty_state_shares": {"O": 0.31, "Si": 0.0, "Hf": 0.04, "Nb": 0.62, "Ho": 0.03}, "threshold_shift_V": 0.162, "largest_force_left_eV_per_angstrom": 0.115, "dopants": {"Ho": {"effective_coordination_number": 5.58, "oxygen_bond_angstrom": 2.255, "share_of_its_oxygens_on_Si": 0.32, "share_of_its_oxygens_on_Hf": 0.61}, "Nb": {"effective_coordination_number": 4.37, "oxygen_bond_angstrom": 1.901, "share_of_its_oxygens_on_Si": 0.0, "share_of_its_oxygens_on_Hf": 0.67}}, "Si_O_Si_bridges": 44, "oxygens_on_one_Si": 8, "O_O_bonds": 0}, "structure_from_the_learned_potentials": {"cell_angstrom": [10.5, 10.5, 30.0], "elements": "O O Si Si Si O O O Si O O Si O O Si O Si O Si Si O O O O O Si O Si O O O O Si O Si Si O O Si O O O O Si O O O O O O Si O O Si O O O O O O Si O Si O Si Si O O O Si Si O O O O O O O Hf O O Hf O Hf O Hf Hf O Hf O Hf Hf O O Hf O O O Hf O O O O O O Hf O O Hf O O Hf O O Hf O Hf O Hf O Hf Hf Hf O Hf O Hf O O O Hf O O O O O O O O O Hf O O Hf O O Nb O O O Ho O O O Ho O O O Ho Ho O O Ho O Ho Nb", "tags": "1110001110011001101110100001111000000010001001111010111100111110101110002211112111212211122112112221222112211121111121111221221112121211221111121111111111111111111111", "positions_angstrom": [[5.129, 8.608, 10.605], [7.527, 2.078, 12.228], [0.693, 6.206, 11.412], [5.177, 0.056, 7.211], [10.236, 8.836, 7.597], [8.065, 0.122, 8.91], [9.31, 0.987, 13.699], [3.488, 0.306, 10.511], [6.186, 1.317, 12.703], [1.141, 4.42, 7.991], [4.697, 5.555, 6.031], [1.05, 3.131, 11.972], [9.573, 0.671, 11.032], [2.021, 5.082, 5.626], [1.091, 3.98, 6.424], [1.474, 7.376, 12.227], [5.447, 7.982, 12.068], [6.965, 6.523, 7.174], [9.086, 10.035, 10.019], [4.608, 4.098, 9.611], [1.043, 6.277, 9.818], [5.476, 10.496, 8.774], [8.004, 6.779, 9.564], [4.266, 1.364, 6.812], [8.49, 2.088, 7.182], [3.159, 6.142, 6.156], [2.283, 10.496, 5.841], [4.996, 10.211, 10.294], [1.188, 4.769, 11.962], [1.782, 2.449, 10.649], [3.21, 4.887, 9.749], [9.384, 10.019, 6.801], [2.674, 8.983, 6.354], [4.204, 9.258, 6.932], [2.622, 1.268, 6.824], [8.585, 3.684, 6.838], [8.774, 4.814, 8.018], [2.877, 6.382, 7.744], [2.844, 1.609, 9.764], [6.706, 0.15, 6.605], [2.934, 7.616, 5.473], [1.292, 8.655, 7.186], [2.833, 6.876, 14.511], [8.154, 0.487, 7.332], [1.854, 2.555, 6.246], [8.44, 8.933, 11.005], [4.123, 2.561, 9.365], [5.218, 8.983, 13.275], [5.302, 4.269, 11.048], [9.471, 7.399, 7.404], [5.227, 3.969, 12.659], [7.084, 4.106, 6.247], [6.583, 4.482, 13.294], [9.076, 1.667, 12.24], [4.944, 2.366, 12.781], [4.454, 6.744, 12.365], [10.009, 3.853, 5.992], [5.543, 4.683, 8.394], [2.168, 9.409, 13.928], [6.995, 7.218, 12.058], [8.287, 7.342, 11.025], [5.499, 6.681, 14.853], [1.658, 7.867, 13.769], [2.164, 1.002, 8.384], [4.245, 6.231, 13.899], [2.068, 5.464, 8.807], [9.926, 2.992, 11.905], [5.946, 0.36, 11.419], [6.862, 2.906, 16.354], [8.352, 6.4, 8.037], [6.032, 5.204, 6.921], [10.206, 9.215, 9.178], [9.527, 3.231, 22.883], [2.021, 10.092, 22.264], [4.045, 4.563, 16.691], [1.433, 4.299, 15.967], [1.942, 2.56, 18.339], [6.275, 3.55, 19.192], [3.463, 8.492, 22.713], [10.236, 6.138, 16.93], [7.963, 3.901, 21.083], [9.63, 6.176, 18.994], [10.105, 8.575, 24.528], [6.068, 3.516, 21.701], [2.052, 1.497, 24.189], [3.232, 1.455, 22.526], [6.342, 7.71, 16.617], [5.295, 5.613, 21.552], [2.851, 2.919, 16.59], [4.281, 3.274, 22.679], [8.838, 1.312, 22.678], [1.039, 9.525, 20.495], [2.973, 8.341, 20.686], [6.962, 4.648, 23.423], [6.142, 0.021, 21.607], [4.972, 1.727, 20.921], [9.918, 6.925, 22.642], [7.364, 7.638, 24.454], [6.089, 6.512, 23.502], [9.063, 4.558, 14.891], [10.032, 10.067, 22.388], [1.656, 3.447, 22.389], [2.132, 8.543, 24.343], [6.881, 1.961, 22.679], [6.257, 0.706, 14.219], [0.778, 6.818, 24.103], [1.875, 6.707, 22.404], [4.836, 10.15, 19.525], [3.747, 1.335, 19.325], [2.87, 4.786, 20.709], [2.044, 4.922, 24.412], [9.998, 8.192, 16.348], [6.555, 5.684, 17.085], [10.173, 2.294, 19.921], [8.06, 9.845, 18.846], [1.403, 8.262, 17.06], [8.871, 5.135, 22.644], [5.67, 7.796, 18.624], [1.164, 3.577, 20.258], [7.275, 8.997, 20.539], [2.022, 6.504, 20.187], [3.175, 5.068, 22.703], [0.663, 3.28, 24.083], [4.464, 8.815, 16.519], [8.534, 8.435, 23.049], [10.047, 1.315, 24.371], [3.795, 8.756, 18.433], [10.329, 5.079, 20.822], [8.482, 1.233, 17.984], [7.531, 10.228, 23.047], [6.35, 7.11, 20.431], [10.068, 5.106, 24.424], [8.043, 7.63, 15.526], [5.548, 8.283, 22.265], [7.617, 6.806, 22.086], [2.334, 1.73, 20.737], [4.093, 6.658, 23.764], [4.459, 10.416, 22.951], [0.266, 7.62, 14.528], [0.377, 7.686, 20.06], [8.254, 2.75, 19.421], [4.464, 2.22, 17.688], [8.939, 8.07, 18.176], [0.839, 10.165, 23.977], [1.18, 5.236, 18.788], [1.553, 2.35, 13.265], [10.025, 4.182, 16.341], [2.255, 10.264, 18.92], [9.983, 10.206, 16.159], [7.787, 6.146, 19.6], [2.129, 6.243, 16.803], [2.728, 1.166, 15.663], [10.28, 2.287, 16.167], [7.08, 9.695, 17.025], [0.852, 0.744, 14.48], [10.014, 10.136, 19.45], [4.037, 4.639, 13.606], [7.722, 0.981, 20.471], [7.714, 6.038, 14.018], [0.302, 0.99, 17.948], [9.117, 4.16, 18.102], [9.544, 6.507, 11.688], [4.222, 10.12, 14.756], [3.23, 6.86, 18.612], [7.973, 0.943, 15.754], [5.836, 3.991, 17.372]]}, "structure_after_r2SCAN": {"cell_angstrom": [10.5, 10.5, 30.0], "elements": "O O Si Si Si O O O Si O O Si O O Si O Si O Si Si O O O O O Si O Si O O O O Si O Si Si O O Si O O O O Si O O O O O O Si O O Si O O O O O O Si O Si O Si Si O O O Si Si O O O O O O O Hf O O Hf O Hf O Hf Hf O Hf O Hf Hf O O Hf O O O Hf O O O O O O Hf O O Hf O O Hf O O Hf O Hf O Hf O Hf Hf Hf O Hf O Hf O O O Hf O O O O O O O O O Hf O O Hf O O Nb O O O Ho O O O Ho O O O Ho Ho O O Ho O Ho Nb", "tags": "1110001110011001101110100001111000000010001001111010111100111110101110002211112111212211122112112221222112211121111121111221221112121211221111121111111111111111111111", "positions_angstrom": [[5.2, 8.555, 10.521], [7.67, 1.96, 12.165], [0.81, 6.228, 11.376], [5.177, 0.056, 7.211], [10.236, 8.836, 7.597], [8.065, 0.122, 8.91], [9.536, 0.892, 13.584], [3.522, 0.288, 10.51], [6.35, 1.19, 12.672], [1.141, 4.42, 7.991], [4.697, 5.555, 6.031], [1.154, 3.154, 11.943], [9.722, 0.709, 10.925], [2.021, 5.082, 5.626], [1.091, 3.98, 6.424], [1.742, 7.371, 12.044], [5.574, 7.885, 11.955], [6.965, 6.523, 7.174], [9.116, 10.064, 10.002], [4.612, 4.064, 9.588], [1.032, 6.281, 9.769], [5.476, 10.496, 8.774], [8.084, 6.812, 9.564], [4.266, 1.364, 6.812], [8.49, 2.088, 7.182], [3.159, 6.142, 6.156], [2.283, 10.496, 5.841], [5.022, 10.164, 10.282], [1.274, 4.79, 11.939], [1.834, 2.461, 10.609], [3.222, 4.874, 9.74], [9.384, 10.019, 6.801], [2.674, 8.983, 6.354], [4.204, 9.258, 6.932], [2.622, 1.268, 6.824], [8.585, 3.684, 6.838], [8.774, 4.814, 8.018], [2.877, 6.382, 7.744], [2.879, 1.589, 9.747], [6.706, 0.15, 6.605], [2.934, 7.616, 5.473], [1.292, 8.655, 7.186], [3.103, 6.809, 14.358], [8.154, 0.487, 7.332], [1.854, 2.555, 6.246], [8.502, 8.982, 11.034], [4.132, 2.539, 9.298], [5.324, 8.865, 13.162], [5.353, 4.127, 11.003], [9.471, 7.399, 7.404], [5.405, 3.843, 12.608], [7.084, 4.106, 6.247], [6.796, 4.362, 13.153], [9.233, 1.639, 12.18], [5.128, 2.253, 12.833], [4.637, 6.601, 12.212], [10.009, 3.853, 5.992], [5.543, 4.683, 8.394], [2.431, 9.34, 13.777], [7.125, 7.165, 12.001], [8.41, 7.385, 11.009], [5.788, 6.568, 14.671], [1.949, 7.802, 13.601], [2.164, 1.002, 8.384], [4.503, 6.136, 13.766], [2.068, 5.464, 8.807], [10.031, 3.004, 11.896], [6.016, 0.301, 11.367], [7.324, 2.72, 16.039], [8.352, 6.4, 8.037], [6.032, 5.204, 6.921], [10.206, 9.215, 9.178], [10.012, 2.982, 22.597], [2.507, 9.842, 21.978], [4.483, 4.38, 16.478], [1.829, 4.128, 15.746], [2.423, 2.385, 18.101], [6.737, 3.31, 18.866], [3.949, 8.243, 22.427], [10.645, 5.952, 16.666], [8.44, 3.634, 20.804], [10.07, 5.958, 18.722], [10.591, 8.326, 24.242], [6.561, 3.269, 21.455], [2.537, 1.247, 23.903], [3.718, 1.206, 22.24], [6.72, 7.53, 16.386], [5.781, 5.361, 21.283], [3.26, 2.77, 16.345], [4.766, 3.024, 22.393], [9.324, 1.063, 22.392], [1.511, 9.312, 20.2], [3.449, 8.096, 20.402], [7.448, 4.398, 23.138], [6.627, -0.208, 21.335], [5.477, 1.51, 20.63], [10.403, 6.676, 22.356], [7.85, 7.389, 24.168], [6.574, 6.262, 23.217], [9.469, 4.451, 14.576], [10.518, 9.817, 22.102], [2.142, 3.198, 22.104], [2.618, 8.294, 24.057], [7.365, 1.702, 22.422], [6.482, 0.514, 14.144], [1.264, 6.569, 23.817], [2.361, 6.458, 22.118], [5.325, 9.927, 19.3], [4.262, 1.124, 19.035], [3.352, 4.556, 20.411], [2.53, 4.673, 24.126], [10.36, 8.026, 16.112], [7.019, 5.475, 16.757], [10.656, 2.085, 19.574], [8.538, 9.648, 18.611], [1.753, 8.072, 16.788], [9.357, 4.886, 22.358], [6.084, 7.525, 18.39], [1.647, 3.337, 19.98], [7.76, 8.755, 20.274], [2.46, 6.264, 19.922], [3.661, 4.819, 22.418], [1.149, 3.031, 23.798], [4.856, 8.663, 16.342], [9.02, 8.185, 22.763], [10.533, 1.066, 24.085], [4.24, 8.534, 18.249], [10.804, 4.841, 20.552], [8.928, 1.03, 17.721], [8.017, 9.979, 22.761], [6.823, 6.866, 20.172], [10.554, 4.856, 24.138], [8.393, 7.465, 15.279], [6.034, 8.034, 21.98], [8.104, 6.564, 21.807], [2.832, 1.489, 20.449], [4.579, 6.409, 23.478], [4.945, 10.166, 22.665], [0.537, 7.488, 14.281], [0.838, 7.481, 19.773], [8.723, 2.548, 19.119], [4.92, 1.966, 17.335], [9.347, 7.849, 17.948], [1.325, 9.916, 23.691], [1.606, 5.03, 18.514], [1.719, 2.368, 13.201], [10.408, 4.012, 16.032], [2.742, 10.063, 18.642], [10.361, 10.042, 15.931], [8.234, 5.875, 19.339], [2.489, 6.073, 16.577], [2.941, 0.987, 15.517], [10.658, 2.121, 15.937], [7.491, 9.496, 16.833], [1.12, 0.641, 14.283], [10.51, 9.936, 19.143], [4.248, 4.542, 13.558], [8.237, 0.75, 20.209], [8.021, 5.874, 13.818], [0.773, 0.814, 17.661], [9.545, 3.968, 17.814], [9.673, 6.566, 11.691], [4.456, 9.988, 14.69], [3.626, 6.647, 18.324], [8.307, 0.73, 15.576], [6.287, 3.793, 17.068]]}, "notes_on_the_results": {"known_limit": "Where our DFT code holds a lanthanide's 4f shell in the core, it uses pslibrary's PAW files with an added f projector. That projector was set by agreement with VASP, so a repeat in VASP isn't wholly independent. "}, "run_times": ["melt and quench of 2 cells with the learned potential PET-MAD, 64 runs (166 atoms): 2,017 to 4,886 s each on 4 vCPUs (AMD EPYC, Intel Xeon).", "r²SCAN relaxation in our DFT code, 128 runs (166 atoms): 128 to 1,450 s each on 16 vCPUs (AMD EPYC, Intel Xeon).", "HSE06 single point in our DFT code, 4 runs (166 atoms): 413 to 630 s each on 16 vCPUs (AMD EPYC)."]}